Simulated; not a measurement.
{"formula": "Ac2H2TeSe", "space_group": "P-3m1", "property": "relaxed structure and formation energy", "method": {"name": "r²SCAN", "program": "dft", "known_error": "On compounds other than oxides and halides in our tests, it missed measured formation enthalpies by 0.06 eV per atom and volumes by 1.6% on average."}, "notes": ["A learned potential took the relaxation's first steps, and DFT finished it. No distortion of lower symmetry was looked for, except any that an order of spins or orbitals brings, so the crystal may be unstable against one.", "The values with spin–orbit coupling rest on a further run, with no atom moved. All the others leave it out.", "The hull is built from a list of measured and predicted phases of these elements, in the same method. Most of those were relaxed by a learned potential and then loosely by DFT, which in a few left the potential's cell as it was.", "The formation energy leaves out zero-point energy, which matters with so much hydrogen.", "Our list of phases has no other structure of this formula, so none was compared.", "Actinium has no stable isotope, so this crystal is radioactive.", "The gap in r²SCAN is typically 20 to 30% too narrow, by our tests.", "With spin–orbit coupling a gap in r²SCAN is usually too narrow, so it needn't be nearer the real one than the gap without."], "values": {"formation_energy_eV_per_atom": -1.624, "energy_above_hull_meV_per_atom": 3, "cohesive_energy_eV_per_atom": 4.38, "band_gap_eV": 2.61, "gap_is_direct": true, "least_direct_gap_eV": 2.61, "density_g_per_cm3": 7.69, "volume_Å3_per_atom": 23.84, "magnetic_order": "none", "formation_energy_with_spin_orbit_eV_per_atom": -1.618, "band_gap_with_spin_orbit_eV": 2.39, "least_direct_gap_with_spin_orbit_eV": 2.39, "dimensions_of_bonding": 3, "is_polar": false, "nearest_neighbours_Å": {"Ac–H": 2.52, "Ac–Se": 3.24, "H–Te": 3.4}, "neighbours": {"Ac": "3 H at 2.52 Å, 3 Se at 3.24 Å and 3 Te at 3.41 Å", "H": "3 Ac at 2.52 Å", "Te": "6 H at 3.40 Å and 6 Ac at 3.41 Å", "Se": "6 Ac at 3.24 Å"}, "lowest_mixture_of_other_formulas": [{"formula": "AcHSe", "space_group": "P6_3/mmc", "share_of_atoms": 0.5, "formation_energy_eV_per_atom": -1.763, "structure_is_by_analogy": true}, {"formula": "AcHTe", "space_group": "P-6m2", "share_of_atoms": 0.5, "formation_energy_eV_per_atom": -1.492, "structure_is_from": "Alexandria"}], "energy_above_that_mixture_meV_per_atom": 3}, "structure": {"cell": {"a": 4.36, "c": 8.689}, "sites": [["Ac", "2d", "1/3", "2/3", 0.2644], ["H", "2d", "1/3", "2/3", 0.7368], ["Te", "1a", 0, 0, 0], ["Se", "1b", 0, 0, 0.5]], "relaxed_in": "r²SCAN", "before_relaxation": {"source": "a calculated one from the Alexandria database", "space_group": "P-3m1", "cell": {"a": 4.348, "c": 8.663}, "sites": [["Ac", "2d", "1/3", "2/3", 0.2645], ["H", "2d", "1/3", "2/3", 0.738], ["Te", "1a", 0, 0, 0], ["Se", "1b", 0, 0, 0.5]]}}, "notes_on_the_results": {"notes": ["Through its 3 H, 3 Te and 3 Se, Ac shares faces with 6 Ac, edges with 6 Ac, and corners with 6 Ac.", "The formation energy is relative to fcc Ac, H₂ molecules, trigonal Te and trigonal Se.", "No moments survive from a start with parallel spins.", "The band gap is direct, at Γ."]}, "run_times": {"relaxation_and_ground_state": ["The learned potential PET-MAD, first guess at the structure, which DFT may not use (6 atoms): 13 s on 4 vCPUs (AMD EPYC).", "r²SCAN single point, 3 runs (6 atoms): from 7 s (75 k-points) to 24 s (81 k-points, spin-polarised) on 4 vCPUs (Intel Xeon), summing to 45 s.", "r²SCAN relaxation (6 atoms, 81 k-points, 6 steps): 37 s on 4 vCPUs (Intel Xeon).", "r²SCAN single point with band energies, 2 runs (6 atoms, 81 k-points): 7 s (bands at 16 k-points) and 13 s (bands at 68 k-points) on 4 vCPUs (Intel Xeon).", "r²SCAN+SOC single point with band energies (6 atoms, 75 k-points, bands at 10 k-points): 41 s on 4 vCPUs (Intel Xeon).", "r²SCAN+SOC single point with band energies (6 atoms, 75 k-points, with a search for the band edges over many further k-points): 51 s on 16 vCPUs (Intel Xeon).", "Together these used 24 vCPU-minutes."]}}